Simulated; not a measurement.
{"series": "Core levels after adsorption of compounds of Zr on Si(100)-(2×1), with one NH₂ and one H on each dimer, and every NH₂ on the same side of the row", "what_changes": "the ligands", "about": "These values are gathered from the members' own records, and the series may have further members that aren't given here. A pair of members is compared in the methods that have both. The methods disagree on it if two put it in opposite orders, each by more than any stated margin, and it's otherwise too close to tell if one is within that margin. Signs are counted likewise. A percentage is null where the mean size is within the margin. Agreement between methods doesn't show that they're right.", "quantities": [{"quantity": "Zr 3d5/2 binding energy from the clean face's vacuum level, in eV", "methods_and_checks": ["Plane-wave PAW DFT in VASP 6.6.1, as the difference of total energies with and without a core hole, corrected on a surface for the hole's periodic images. Each functional takes the same structure, which r²SCAN+rVV10 in our DFT code relaxed, mostly from a learned potential's proposal. Each element's binding energies are tied to one measured line, so the functionals' agreement on their size shows little, and it's their changes between members that test them. The runs have a frozen core, and on our test molecules r²SCAN's 2p shifts of Al, Si, P and S were on average 6 to 7% larger than all-electron PySCF's, by up to 0.6 eV, and some metals' were off by as large a share or more. A small shift whose initial- and final-state parts nearly cancel can be off by a larger one. A member with unlike atoms of an element gives the sort that its note names. Unless the quantity names an element, that atom can be of another element from one member to the next, as the one that binds comes first. Outside metals each face has its own zero, its vacuum level, so a change of binding energy between faces includes that of their potentials, and spectra wouldn't show it as it stands. Members can differ in their site and coverage, and their own records have the known errors."], "members": [{"member": "ZrCl4", "note": "3d5/2 of Zr in ZrCl4, bonded to 4 Cl, and to 2 N of the surface; its own record has a doubt; its sort is unchecked against measurements. Its energy was slow to settle, probably as electrons drifted into a level that the hole pulls down, so every functional's value may include some or all of that transfer.", "r²SCAN": 186.28, "HSE06": 186.29, "PBEsol": 185.84}, {"member": "Zr(NMe2)4", "note": "3d5/2 of Zr in Zr(NMe2)4, bonded to 4 N, and to N of the surface; its sort is unchecked against measurements", "r²SCAN": 184.24, "HSE06": 184.22, "PBEsol": 183.93}], "agreement": {"margin": 0.1, "all methods": {"on_each_member's_sign": {"agree": 2, "disagree": 0}, "on_each_pair's_order": {"agree": 1, "disagree": 0}}, "HSE06 against r²SCAN": {"on_each_member's_sign": {"agree": 2, "disagree": 0}, "on_each_pair's_order": {"agree": 1, "disagree": 0}, "mean_difference": -0.005, "mean_absolute_difference_as_percent_of_the_mean_size": 0.0, "mean_absolute_difference_in_changes_between_members_as_percent_of_their_mean_size": 1.5}, "PBEsol against r²SCAN": {"on_each_member's_sign": {"agree": 2, "disagree": 0}, "on_each_pair's_order": {"agree": 1, "disagree": 0}, "mean_difference": -0.375, "mean_absolute_difference_as_percent_of_the_mean_size": 0.2, "mean_absolute_difference_in_changes_between_members_as_percent_of_their_mean_size": 6.4}}}, {"quantity": "shift of the named atom's line from the free molecule's, in eV", "methods_and_checks": ["Plane-wave PAW DFT in VASP 6.6.1, as the difference of total energies with and without a core hole, corrected on a surface for the hole's periodic images. Each functional takes the same structure, which r²SCAN+rVV10 in our DFT code relaxed, mostly from a learned potential's proposal. Each element's binding energies are tied to one measured line, so the functionals' agreement on their size shows little, and it's their changes between members that test them. The runs have a frozen core, and on our test molecules r²SCAN's 2p shifts of Al, Si, P and S were on average 6 to 7% larger than all-electron PySCF's, by up to 0.6 eV, and some metals' were off by as large a share or more. A small shift whose initial- and final-state parts nearly cancel can be off by a larger one. A member with unlike atoms of an element gives the sort that its note names. Unless the quantity names an element, that atom can be of another element from one member to the next, as the one that binds comes first. Outside metals each face has its own zero, its vacuum level, so a change of binding energy between faces includes that of their potentials, and spectra wouldn't show it as it stands. Members can differ in their site and coverage, and their own records have the known errors."], "members": [{"member": "ZrCl4", "note": "3d5/2 of Zr in ZrCl4, bonded to 4 Cl, and to 2 N of the surface; counted from free ZrCl4's Zr bonded to 4 Cl; its own record has a doubt; its sort is unchecked against measurements. Its energy was slow to settle, probably as electrons drifted into a level that the hole pulls down, so every functional's value may include some or all of that transfer.", "r²SCAN": -3.07, "HSE06": -3.06, "PBEsol": -3.12}, {"member": "Zr(NMe2)4", "note": "3d5/2 of Zr in Zr(NMe2)4, bonded to 4 N, and to N of the surface; counted from free Zr(NMe2)4's Zr bonded to 4 N; its sort is unchecked against measurements", "r²SCAN": -0.98, "HSE06": -1.0, "PBEsol": -1.0}], "agreement": {"margin": 0.1, "all methods": {"on_each_member's_sign": {"agree": 2, "disagree": 0}, "on_each_pair's_order": {"agree": 1, "disagree": 0}}, "HSE06 against r²SCAN": {"on_each_member's_sign": {"agree": 2, "disagree": 0}, "on_each_pair's_order": {"agree": 1, "disagree": 0}, "mean_difference": -0.005, "mean_absolute_difference_as_percent_of_the_mean_size": 0.7, "mean_absolute_difference_in_changes_between_members_as_percent_of_their_mean_size": 1.4}, "PBEsol against r²SCAN": {"on_each_member's_sign": {"agree": 2, "disagree": 0}, "on_each_pair's_order": {"agree": 1, "disagree": 0}, "mean_difference": -0.035, "mean_absolute_difference_as_percent_of_the_mean_size": 1.7, "mean_absolute_difference_in_changes_between_members_as_percent_of_their_mean_size": 1.4}}}]}